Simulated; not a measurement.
{"formula": "Bi2CuPtO6", "space_group": "P2_1/c", "property": "magnetic ground state among collinear orders", "method": {"name": "r²SCAN+U (U = 3 eV on Cu)", "program": "dft", "known_error": "It can choose the wrong order, or give one to a crystal that really has none, and on three antiferromagnets of divalent Cu in our tests, r²SCAN with a U made the strongest coupling 1.3 to 1.9 times the measured one. Its competing phases and elements may have used any of our builds. Put on one zero, their energies agreed within 0.13 meV per atom in nine of ten, but about one magnetic run in fifty ended in another state."}, "notes": ["The moments are spins alone, and a site's is that within a sphere whose radius is about 0.4 of its atom's shortest bond.", "A label such as O1 counts that element's sites, in the structure's order.", "The values with spin–orbit coupling rest on a further run, with no atom moved and the spins started along c. All the others leave it out.", "In our tests on ten oxides and oxychlorides of divalent Cu, the gap in r²SCAN with a U missed measured ones by 0.4 eV on average, and was from 1.0 too narrow to 0.4 too wide.", "Where Cu is beyond divalent, the gap and the moments can be false: r²SCAN with a U gave both to LaCuO₃, whose films are paramagnetic metals (Wang et al., arXiv:2504.07369, 2025)."], "caution": "Some of these results are doubtful; see the notes after them.", "structure": {"cell": {"a": 5.449, "b": 5.436, "c": 10.265, "beta": 121.08}, "sites": [["Bi", "4e", 0.2185, 0.0544, 0.7146], ["Cu", "2a", 0, 0, 0], ["Pt", "2d", 0.5, 0, 0.5], ["O", "4e", 0.1846, 0.6889, 0.004], ["O", "4e", 0.1931, 0.0558, 0.281], ["O", "4e", 0.3475, 0.219, 0.0705]], "relaxed_in": "r²SCAN+U (U = 3 eV on Cu)", "starting_structure": "a calculated one from the Alexandria database"}, "values": {"magnetic_order": "antiferromagnetic", "kind_of_order_is_decided_in_this_method": true, "net_moment_μB_per_formula_unit": 0.0, "site_moments_μB": {"Cu": [0.64, -0.64], "O1": [0.06, -0.06], "O3": [0.08, -0.08]}, "with_spin_orbit": {"sizes_of_spin_moments_μB": {"Cu": 0.64}}, "without_it_on_the_same_k_points": {"sizes_of_spin_moments_μB": {"Cu": 0.64}}, "list_of_orders": [{"order": "the ground state's order (spins opposed in all of the Cu–Cu pairs at 5.44 Å and half at 5.81 Å)", "energy_meV_per_magnetic_atom": -4.9}, {"order": "spins opposed in half of the Cu–Cu pairs at 5.44 Å and all at 5.81 Å", "energy_meV_per_magnetic_atom": -0.2}, {"order": "spins opposed in none of the Cu–Cu pairs at 5.44 Å and all at 5.81 Å", "energy_meV_per_magnetic_atom": -0.2}, {"order": "spins opposed in none of the Cu–Cu pairs at 5.44 Å and half at 5.81 Å", "energy_meV_per_magnetic_atom": -0.2}, {"order": "parallel spins", "energy_meV_per_magnetic_atom": 0}]}, "ground_state": {"method": "r²SCAN+U", "program": "dft", "energy_above_hull_meV_per_atom": 71}, "notes_on_the_results": {"notes": ["By their coarse meshes of k-points, the list's energies can be several meV off.", "Spins are opposed in all of the Cu–Cu pairs at 5.44 Å and in half at 5.81 Å. The spins form alternating (1 1 −1) layers, 3.8 Å apart.", "This is the lowest state found from nine collinear starts. The list's distances and energies, per Cu, are from rougher runs with fewer k-points, on the structure relaxed from parallel spins. With the full k-points, and relaxed only where that promised a gain, this state lies 4.9 meV per Cu below parallel spins. Relaxing this order promised next to no gain, so its structure is the one to which the parallel start relaxed. The list leaves out further states, from 0.0 up.", "The electrons with a U may settle in several states, and this is the lowest that a search found in this cell.", "The ground state's band edges weren't searched for again with spin–orbit coupling, so its gap with that may be too wide."]}}